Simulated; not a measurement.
{"formula": "InVO4", "space_group": "Cmcm", "property": "infrared spectrum", "method": {"name": "r²SCAN, from the harmonic vibrations at Γ and the Born charges", "program": "dft", "known_error": "In our tests of r²SCAN on 200 measured infrared and Raman lines of 41 crystals, half of the frequencies were within 1.6% and nine in ten within 7%, soft ones worst, but no intensity was compared with a measurement."}, "notes": ["By symmetry, the optical modes are 5Ag + 4B1g + 2B2g + 4B3g, seen in Raman spectra alone; 5B1u + 6B2u + 4B3u, seen in infrared spectra alone; and 3Au, seen in neither.", "The lines are at their harmonic, transverse frequencies. Stability away from Γ wasn't calculated. Only some are described one by one, mostly the strongest. Intensities are areas, averaged over directions and for a mole of the formula as it's written. A relative one has the largest as 100. Brackets give the direction of the field that is absorbed. Only the main shares of the kinetic energy are given. A line with no motion named may still stretch bonds.", "The remaining notes are on the crystal's structure and ground state.", "In our tests on thirteen oxides of pentavalent V, the gap in r²SCAN was from 13% narrower than the measured one to 30% wider, and more often wider."], "values": {"infrared_active_lines": 15, "strongest_line_cm-1": 688, "its_intensity_km_per_mol": 1729, "total_intensity_km_per_mol": 5039, "highest_polar_longitudinal_frequency_cm-1": 1008, "lines": [{"frequency_cm-1": 108, "symmetry": "B1u (∥ c)", "relative_intensity": 1, "raman_active": false, "kinetic_energy": "In 73%, O 26%"}, {"frequency_cm-1": 222, "symmetry": "B2u (∥ b)", "relative_intensity": 9, "raman_active": false, "kinetic_energy": "In 73%, O 21%"}, {"frequency_cm-1": 265, "symmetry": "B3u (∥ a)", "relative_intensity": 18, "raman_active": false, "kinetic_energy": "O 65%, In 30%"}, {"frequency_cm-1": 360, "symmetry": "B1u (∥ c)", "relative_intensity": 7, "raman_active": false, "kinetic_energy": "O 74%, In 19%", "motion": "turns VO₄ groups"}, {"frequency_cm-1": 413, "symmetry": "B2u (∥ b)", "relative_intensity": 7, "raman_active": false, "kinetic_energy": "O 94%", "motion": "bends VO₄ groups"}, {"frequency_cm-1": 440, "symmetry": "B1u (∥ c)", "relative_intensity": 10, "raman_active": false, "kinetic_energy": "O 84%", "motion": "bends VO₄ groups"}, {"frequency_cm-1": 688, "symmetry": "B3u (∥ a)", "relative_intensity": 100, "raman_active": false, "kinetic_energy": "O 64%, V 36%", "motion": "stretches V–O antisymmetrically"}, {"frequency_cm-1": 768, "symmetry": "B2u (∥ b)", "relative_intensity": 40, "raman_active": false, "kinetic_energy": "O 82%, V 17%", "motion": "stretches V–O"}, {"frequency_cm-1": 880, "symmetry": "B1u (∥ c)", "relative_intensity": 57, "raman_active": false, "kinetic_energy": "O 68%, V 32%", "motion": "stretches V–O antisymmetrically"}, {"frequency_cm-1": 943, "symmetry": "B2u (∥ b)", "relative_intensity": 30, "raman_active": false, "kinetic_energy": "O 88%", "motion": "stretches V–O"}], "all_absorbing_lines_cm-1": [108, 154, 159, 222, 263, 265, 348, 360, 372, 413, 440, 688, 768, 880, 943], "their_relative_intensities": [1, 4, 2, 9, 4, 18, 0, 7, 2, 7, 10, 100, 40, 57, 30]}, "structure": {"cell": {"a": 5.745, "b": 8.523, "c": 6.645}, "sites": [["In", "4a", 0, 0, 0], ["V", "4c", 0, 0.3599, 0.25], ["O", "8f", 0, 0.248, 0.0458], ["O", "8g", 0.2431, 0.9752, 0.25]], "relaxed_in": "r²SCAN", "starting_structure": "a measured one from the Crystallography Open Database"}, "ground_state": {"method": "r²SCAN", "program": "dft", "energy_above_hull_meV_per_atom": 0, "magnetic_order": "none"}, "notes_on_the_results": {"notes": ["The Born charges, as means over directions and each element's atoms, are 3.82 for In, 3.74 for V and −1.89 for O."]}, "run_times": {"this_property": ["r²SCAN DFPT Γ-point phonons, permittivity and Born charges with their ground state (12 atoms, 60 k-points): 3.2 min on 16 vCPUs (AMD EPYC)."]}}